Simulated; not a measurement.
{"formula": "La4Pd12Pt", "space_group": "Im-3m", "property": "relaxed structure and formation energy", "method": {"name": "r²SCAN", "program": "dft", "known_error": "On alloys and other crystals with few anions or none in our tests, it missed measured formation enthalpies by 0.05 eV per atom and volumes by 1.5% on average. Its competing phases and elements may have used any of our builds. Put on one zero, their energies agreed within 0.13 meV per atom in nine of ten, but about one magnetic run in fifty ended in another state."}, "notes": ["A learned potential took the relaxation's first steps, and DFT finished it. No distortion of lower symmetry was looked for, except any that an order of spins or orbitals brings, so the crystal may be unstable against one.", "The values with spin–orbit coupling rest on a further run, with no atom moved. All the others leave it out.", "The hull is built from a list of measured and predicted phases of these elements, in the same method. Most of those were relaxed by a learned potential and then loosely by DFT, which in a few left the potential's cell as it was.", "In our tests the cohesive energies of 22 transition metals missed by 0.4 eV per atom on average, and a compound carries its elements' errors in proportion.", "The states at the Fermi level are averaged over about 0.1 eV.", "A label such as Pd1 counts that element's sites, in the structure's order.", "The formation energy is relative to double hcp La, fcc Pd (ferromagnetic in r²SCAN, unlike the real metal; the moments lower that metal by about 10 meV per Pd atom) and fcc Pt.", "Our list of phases has no other structure of this formula, so none was compared."], "values": {"formation_energy_eV_per_atom": -0.8, "energy_above_hull_meV_per_atom": 1, "cohesive_energy_eV_per_atom": 4.95, "band_gap_eV": 0.0, "states_at_fermi_level_per_eV_per_atom": 0.19, "unenhanced_sommerfeld_coefficient_mJ_per_K2_per_mol_of_atoms": 0.46, "density_g_per_cm3": 10.45, "volume_Å3_per_atom": 18.95, "magnetic_order": "none", "formation_energy_with_spin_orbit_eV_per_atom": -0.796, "band_gap_with_spin_orbit_eV": 0.0, "states_at_fermi_level_with_spin_orbit_per_eV_per_atom": 0.2, "dimensions_of_bonding": 3, "is_polar": false, "nearest_neighbours_Å": {"Pd–Pt": 2.62, "Pd–Pd": 2.75, "La–Pd": 3.05}, "neighbours": {"La": "12 Pd (6 at 3.05 and 6 at 3.09 Å) [distorted cuboctahedron]", "Pd1": "8 Pd (4 at 2.75 and 4 at 3.05 Å) and 4 La at 3.05 Å [cuboctahedron]", "Pd2": "1 Pt at 2.62 Å, 4 Pd at 2.75 Å and 4 La at 3.09 Å", "Pt": "6 Pd at 2.62 Å [octahedron]"}, "shortest_distances_of_other_pairs_Å": {"La–Pt": 3.74}, "lowest_mixture_of_other_formulas": [{"formula": "LaPd3", "space_group": "Pm-3m", "share_of_atoms": 0.824, "formation_energy_eV_per_atom": -0.82, "structure_is_from": "the Materials Project"}, {"formula": "LaPd4Pt", "space_group": "Cmmm", "share_of_atoms": 0.088, "formation_energy_eV_per_atom": -0.656, "structure_is_by_analogy": true}, {"formula": "LaPd2Pt3", "space_group": "P6/mmm", "share_of_atoms": 0.088, "formation_energy_eV_per_atom": -0.776, "structure_is_from": "OQMD"}], "energy_above_that_mixture_meV_per_atom": 1}, "structure": {"cell": {"a": 8.638}, "sites": [["La", "8c", 0.25, 0.25, 0.25], ["Pd", "12d", 0.25, 0, 0.5], ["Pd", "12e", 0.303, 0, 0], ["Pt", "2a", 0, 0, 0]], "relaxed_in": "r²SCAN", "before_relaxation": {"source": "a calculated one from the Alexandria database", "space_group": "Im-3m", "cell": {"a": 8.698}, "sites": [["La", "8c", 0.25, 0.25, 0.25], ["Pd", "12d", 0.25, 0, 0.5], ["Pd", "12e", 0.3022, 0, 0], ["Pt", "2a", 0, 0, 0]]}}, "notes_on_the_results": {"notes": ["The relaxed crystal is itself among the listed phases, one from Alexandria.", "No lower state came from starting with parallel spins."]}, "run_times": {"relaxation_and_ground_state": ["The learned potential PET-MAD, first guess at the structure, which DFT may not use (17 atoms): 9 s on 4 vCPUs (Intel Xeon).", "r²SCAN single point, 5 runs (17 atoms): from 10 s (5×5×5 k-mesh, light settings) to 20 s (7×7×7 k-mesh) on 4 vCPUs (Intel Xeon), summing to 77 s.", "r²SCAN relaxation (17 atoms, 5×5×5 k-mesh, 4 steps): 6 s on 16 vCPUs (AMD EPYC).", "r²SCAN single point with band energies (17 atoms, 6×6×6 k-mesh, bands at 47 k-points): 14 s on 16 vCPUs (Intel Xeon).", "r²SCAN single point with density of states (17 atoms, 4×4×4 k-mesh, 8×8×8 k-mesh for the density of states): 23 s on 4 vCPUs (Intel Xeon).", "r²SCAN+SOC single point with density of states (17 atoms, 4×4×4 k-mesh, 8×8×8 k-mesh for the density of states): 29 s on 16 vCPUs (Intel Xeon).", "Together these used 20 vCPU-minutes."]}}